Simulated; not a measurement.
{"layers_of": "NH", "formula": "HN", "series": "Only the coverage changes.", "face": "TaSi₂(10-12)", "about": "Part of a network of reactions for the thermal atomic layer deposition of TaSi2 on itself. The slab was cut from the crystal at rev-vdW-DF2's lattice (a = 4.800, c = 6.586 Å), and is 7.6 Å thick, with its lowest 52% of atoms held and Si outermost. In rev-vdW-DF2 it had the lowest surface energy of 24 endings of 6 low-index faces that aren't polar, each in its smallest cell, at chemical potentials midway between those of the film's equilibria with its two neighbouring solids. In rev-vdW-DF2's tests of this slab with Cl, CO and an adatom, a finer k-mesh than the energies' moved an energy of adsorption by up to 0.009 eV (0.6%), a wider cell (where the site was the same) by 0.01 eV (0.7%), and more held layers by 0.06 eV (3.8%), where the percentages are of those energies' mean size.", "method": "Plane-wave PAW DFT in our DFT code. rev-vdW-DF2 made the structures and vibrations, from starts that learned potentials proposed, and r²SCAN+rVV10, optB88-vdW and RPBE are single points on those structures. optB88-vdW is close kin to rev-vdW-DF2, so their agreement shows little. RPBE has no dispersion, so it binds large fragments too weakly, to the slab and to each other. A star marks what is adsorbed. Energies are electronic, with no zero-point energy unless they say so. PET-MAD ran with D3 dispersion. The slab is Ta27Si60, with its lowest 45 atoms held, in a cell of 1.53 nm² by 25 Å, with a dipole correction. Its k-mesh is 2×2 shifted for structures and 3×3 shifted for energies, which are extrapolated from a Gaussian smearing of 0.2 eV. Each energy had a search for lower electronic states. rev-vdW-DF2's also tested for a magnet, and the other methods have spin only where it found one. Each layer is the lowest that was found with every copy whole and touching the slab, and with no atom of the slab over about 1.8 Å from its site. It has to repeat with the cell, so an order that doesn't fit is missed. Copies may not come within bonding distance, of about 1.25 single bonds, except by metal, Si or B atoms, or as bare P. Nothing here tests a layer against breaking up, or against a compound of the film.", "known_errors": ["Against 9 binding energies of H, O and small molecules on Ru, Rh and Ir, derived from measurements, the mean absolute error was 0.33 eV (29% of the mean size) in rev-vdW-DF2, 0.49 (43%) in r²SCAN+rVV10, 0.33 (29%) in optB88-vdW and 0.29 (25%) in RPBE. In rev-vdW-DF2, all of them were too strong. RPBE's error is mostly that of NH₃ and two alkanes, which it binds too weakly or not at all. In rev-vdW-DF2, 7 differences between them of over 0.2 eV (0.61 on average) were 25% off, and 100% had the right sign. So rev-vdW-DF2 missed our pass mark (0.2 eV and 25%, with differences under 50% off and 85% right in sign). Trends between faces are barely tested. No measured case had a halogen, a precursor or a large ligand, or was on Mo or a compound.", "Against the 7 densest layers seen in vacuum on Ru and Rh, the mean absolute error was 0.10 of a layer (17% of the mean size) in rev-vdW-DF2, 0.14 (23%) in r²SCAN+rVV10, 0.10 (17%) in optB88-vdW and 0.08 (14%) in RPBE. Ours end where one more molecule binds by under 30 kT, partly at assumed temperatures, and Cl's and Br's were 56% and 31% too dense in rev-vdW-DF2, though slow sticking may limit the measured ones. Against 2 measured falls of binding with coverage on Ru, the mean absolute error was 0.18 eV (41% of the mean size) in rev-vdW-DF2, 0.15 (34%) in r²SCAN+rVV10, 0.18 (40%) in optB88-vdW and 0.07 (16%) in RPBE. So rev-vdW-DF2 met our pass mark (20% in the layers, and 0.2 eV and 50% in the falls). No measured case was of a large ligand, or on Mo or a compound.", "For 42 random fragments and faces, a search twice as long from another seed differed by 0.010 eV a copy on average over 216 counts (4% of their mean change with coverage), and 0.24 at worst, where no atom of the slab had moved by over 0.8 Å. Where one had, it was 0.037 eV a copy on average over 69 counts (11% of their mean change with coverage), and 0.23 at worst.", "In 54 random cases with no spin in the narrower cells, VASP's r²SCAN+rVV10 gave the changes in a copy's mean energy with coverage within 0.011 eV of this program's on average (2.4% of their mean size), and 0.05 eV at worst."], "search": "At each count the learned potential PET-MAD began 64 to 144 relaxations, of ordered and random arrangements and of changes to the lowest. Another learned potential also ranked the lowest, with short anneals. DFT relaxed up to 4 of each count, and a lower one may exist.", "reaction": "NH3(g) → NH* + H2(g)", "how_to_read": "A further copy's energy is the mean for those added since the row before. Structures have z from the clean slab's highest atom. Distances between copies leave out H. Only the last listed copy vibrates, with everything else still, and it needn't be a typical one.", "clean_face_in_rev-vdW-DF2": {"sides_Å": [[14.3, 0.0], [-4.64, 10.68]], "repeats_of_its_smallest_cell": 3, "work_function_eV": 4.94, "highest_atoms_Å": "Si 5.92 6.02 -2.36; Si 2.70 2.46 -2.36; Si 9.14 9.58 -2.36; Si 8.87 4.92 -1.91; Si 5.65 1.36 -1.91; Si -2.21 8.48 -1.91; Si 10.40 1.93 -1.41; Si 2.54 9.04 -1.41; Si -0.68 5.49 -1.41; Ta 6.73 8.53 -1.60; Ta 3.51 4.97 -1.60; Ta 0.29 1.41 -1.60; Ta 6.55 3.79 -1.23; Ta 3.32 0.23 -1.23; Ta 9.77 7.35 -1.23; Ta 7.91 0.91 -0.78; Ta 0.05 8.03 -0.78; Ta 11.13 4.47 -0.78; Si 12.21 0.26 -0.68; Si 4.35 7.38 -0.68; Si 1.12 3.83 -0.68; Si 7.38 6.23 -0.38; Si 4.16 2.67 -0.38; Si -3.71 9.79 -0.38; Si 4.90 9.77 -0.04; Si 1.68 6.21 -0.05; Si 12.76 2.65 -0.04; Si 8.87 3.31 0.00; Si 1.00 10.43 0.00; Si -2.22 6.87 0.00"}, "layers": [{"copies": 1, "per_nm²": 0.7, "each_further_copy_eV": {"rev-vdW-DF2": -1.12, "r²SCAN+rVV10": -1.13, "optB88-vdW": -1.23, "RPBE": -0.6, "range": "0.63 eV, 62% of their mean size (0.11 eV without RPBE)", "signs": "agree"}, "in_rev-vdW-DF2": {"copies_by_their_bonds": {"N to 1 Si and 2 Ta": 1}, "bonds_to_the_slab_Å": {"N–Si": "1.81", "N–Ta": "2.16 to 2.26"}, "mean_bader_charge_e": -1.27, "work_function_eV": 4.78, "largest_move_of_a_slab_atom_Å": 0.77, "the_last_copy's_wavenumbers_cm-1": "340 432 544 694 925 3390", "structure_Å": "N 4.71 3.83 0.00; H 4.76 4.31 0.90"}}, {"copies": 3, "per_nm²": 2.0, "mean_of_all_copies_eV": {"rev-vdW-DF2": -1.03, "r²SCAN+rVV10": -1.03, "optB88-vdW": -1.13, "RPBE": -0.5}, "in_rev-vdW-DF2": {"copies_by_their_bonds": {"N to 1 Si and 2 Ta": 3}, "bonds_to_the_slab_Å": {"N–Si": "1.79 to 1.81", "N–Ta": "2.15 to 2.27"}, "to_the_nearest_other_copy_Å": "3.18 to 4.91", "mean_bader_charge_e": -1.28, "work_function_eV": 4.39, "largest_move_of_a_slab_atom_Å": 0.85, "the_last_copy's_wavenumbers_cm-1": "349 435 569 695 914 3382", "structure_Å": "N 4.67 3.78 -0.03; H 4.74 4.26 0.88; N 10.88 6.30 0.49; H 10.39 6.23 1.39; N 7.95 7.44 0.02; H 7.98 7.92 0.92"}}, {"copies": 6, "per_nm²": 3.9, "mean_of_all_copies_eV": {"rev-vdW-DF2": -0.92, "r²SCAN+rVV10": -0.93, "optB88-vdW": -0.99, "RPBE": -0.39}, "in_rev-vdW-DF2": {"copies_by_their_bonds": {"N to 1 Si and 2 Ta": 6}, "bonds_to_the_slab_Å": {"N–Si": "1.74 to 1.79", "N–Ta": "2.19 to 2.24"}, "to_the_nearest_other_copy_Å": "3.13", "mean_bader_charge_e": -1.31, "work_function_eV": 3.84, "largest_move_of_a_slab_atom_Å": 0.81, "the_last_copy's_wavenumbers_cm-1": "317 399 655 715 813 3414", "structure_Å": "N 1.46 0.31 0.00; H 1.50 0.80 0.90; N 7.90 7.42 0.00; H 7.95 7.92 0.90; N 4.68 3.87 0.00; H 4.73 4.36 0.90; N -0.34 9.81 0.55; H -0.70 9.81 1.51; N 10.74 6.25 0.55; H 10.39 6.25 1.51; N 7.52 2.70 0.56; H 7.16 2.69 1.51"}}, {"copies": 9, "per_nm²": 5.9, "mean_of_all_copies_eV": {"rev-vdW-DF2": -0.81, "r²SCAN+rVV10": -0.83, "optB88-vdW": -0.9, "RPBE": -0.28}, "in_rev-vdW-DF2": {"copies_by_their_bonds": {"N to 2 Si and 1 Ta": 4, "N to 1 Si and 2 Ta": 4, "N to 2 Si": 1}, "bonds_to_the_slab_Å": {"N–Si": "1.73 to 1.89", "N–Ta": "2.11 to 2.41"}, "to_the_nearest_other_copy_Å": "2.62 to 4.56", "mean_bader_charge_e": -1.4, "work_function_eV": 3.63, "largest_move_of_a_slab_atom_Å": 0.91, "the_last_copy_is_bonded": "N to 1 Si and 2 Ta", "the_last_copy's_wavenumbers_cm-1": "372 449 623 751 906 3339", "structure_Å": "N 6.74 9.89 0.23; H 7.17 9.47 1.06; N 3.64 6.44 0.16; H 4.08 6.16 1.05; N 1.54 0.14 -0.03; H 1.59 0.60 0.88; N 7.67 2.76 0.48; H 7.15 2.71 1.36; N -0.27 10.00 0.41; H -0.78 9.87 1.29; N 1.44 8.16 1.15; H 0.97 8.02 2.05; N 1.28 5.23 1.01; H 0.36 5.34 1.45; N 0.29 2.73 0.20; H 0.63 2.36 1.10; N 4.81 3.81 -0.02; H 4.87 4.30 0.88"}}, {"copies": 12, "per_nm²": 7.9, "mean_of_all_copies_eV": {"rev-vdW-DF2": -0.68, "r²SCAN+rVV10": -0.7, "optB88-vdW": -0.76, "RPBE": -0.15}, "in_rev-vdW-DF2": {"copies_by_their_bonds": {"N to 1 Si and 2 Ta": 5, "N to 2 Si and 1 Ta": 4, "N to 2 Si": 2, "N to 1 Si and 1 Ta": 1}, "bonds_to_the_slab_Å": {"N–Si": "1.67 to 1.88", "N–Ta": "2.11 to 2.41"}, "to_the_nearest_other_copy_Å": "2.62 to 3.03", "mean_bader_charge_e": -1.4, "work_function_eV": 3.45, "largest_move_of_a_slab_atom_Å": 0.91, "the_last_copy_is_bonded": "N to 2 Si", "the_last_copy's_wavenumbers_cm-1": "266 535 651 672 1001 3368", "structure_Å": "N 9.88 4.33 1.00; H 10.14 4.19 1.98; N 8.03 7.27 -0.04; H 8.12 7.74 0.86; N -0.27 10.02 0.39; H -0.79 9.86 1.27; N 1.23 5.22 1.01; H 0.29 5.31 1.41; N 1.56 0.20 -0.02; H 1.61 0.67 0.89; N 6.69 9.80 0.21; H 7.03 9.42 1.10; N 1.40 8.16 1.16; H 0.92 8.03 2.05; N 7.45 2.59 0.55; H 7.04 2.60 1.49; N 0.31 2.75 0.18; H 0.65 2.35 1.06; N 4.75 3.75 -0.02; H 4.83 4.22 0.88; N 3.56 6.39 0.19; H 3.97 6.08 1.08; N 12.33 1.56 1.00; H 11.41 1.64 1.43"}}, {"copies": 15, "per_nm²": 9.8, "mean_of_all_copies_eV": {"rev-vdW-DF2": -0.66, "r²SCAN+rVV10": -0.68, "optB88-vdW": -0.74, "RPBE": -0.11}, "in_rev-vdW-DF2": {"copies_by_their_bonds": {"N to 1 Si and 2 Ta": 6, "N to 2 Si and 1 Ta": 5, "N to 2 Si": 3, "N to 1 Si and 1 Ta": 1}, "bonds_to_the_slab_Å": {"N–Si": "1.67 to 1.91", "N–Ta": "2.11 to 2.50"}, "to_the_nearest_other_copy_Å": "2.64 to 2.85", "mean_bader_charge_e": -1.42, "work_function_eV": 3.22, "largest_move_of_a_slab_atom_Å": 1.02, "the_last_copy_is_bonded": "N to 1 Si and 1 Ta", "the_last_copy's_wavenumbers_cm-1": "228 345 481 756 891 3411", "structure_Å": "N 8.01 7.29 -0.04; H 8.08 7.76 0.87; N 1.24 5.24 1.00; H 0.28 5.31 1.38; N -0.30 10.02 0.40; H -0.83 9.87 1.27; N 1.58 0.20 -0.02; H 1.63 0.68 0.89; N 6.79 9.83 0.17; H 7.11 9.44 1.07; N 7.54 2.77 0.42; H 6.98 2.67 1.27; N 12.45 1.56 1.00; H 11.59 1.65 1.54; N 1.44 8.19 1.16; H 0.93 8.06 2.04; N 0.39 2.77 0.15; H 0.69 2.38 1.06; N 4.81 3.75 -0.03; H 4.88 4.24 0.87; N 4.55 8.68 1.02; H 3.64 8.68 1.49; N 3.54 6.30 0.18; H 3.86 5.90 1.07; N 9.29 0.90 1.23; H 8.76 0.72 2.09; N 10.76 6.35 0.52; H 10.38 6.37 1.47; N 10.20 3.80 1.22; H 9.90 4.42 1.98"}}, {"copies": 18, "per_nm²": 11.8, "mean_of_all_copies_eV": {"rev-vdW-DF2": -0.63, "r²SCAN+rVV10": -0.67, "optB88-vdW": -0.71, "RPBE": -0.08}, "in_rev-vdW-DF2": {"copies_by_their_bonds": {"N to 1 Si and 2 Ta": 6, "N to 2 Si and 1 Ta": 6, "N to 2 Si": 3, "N to 1 Si and 1 Ta": 3}, "bonds_to_the_slab_Å": {"N–Si": "1.67 to 1.78", "N–Ta": "2.11 to 2.68"}, "to_the_nearest_other_copy_Å": "2.65 to 2.84", "mean_bader_charge_e": -1.41, "work_function_eV": 3.46, "largest_move_of_a_slab_atom_Å": 1.0, "the_last_copy_is_bonded": "N to 2 Si and 1 Ta", "the_last_copy's_wavenumbers_cm-1": "278 476 605 686 1130 3283", "structure_Å": "N 7.62 2.84 0.35; H 7.11 2.77 1.24; N 4.61 8.76 1.01; H 3.74 8.74 1.55; N 12.48 1.64 1.01; H 11.60 1.62 1.55; N 6.85 9.87 0.15; H 7.17 9.47 1.04; N 10.08 3.97 1.23; H 9.45 4.64 1.67; N 1.67 8.14 1.26; H 0.99 7.95 2.02; N 12.76 4.58 1.26; H 12.08 4.39 2.02; N -0.24 9.96 0.35; H -0.75 9.89 1.24; N 4.84 3.75 -0.03; H 4.89 4.24 0.87; N 8.06 7.31 -0.03; H 8.11 7.79 0.87; N 0.41 2.75 0.15; H 0.72 2.35 1.04; N 1.62 0.19 -0.03; H 1.67 0.68 0.87; N 3.63 6.31 0.15; H 3.94 5.91 1.04; N 10.84 6.40 0.35; H 10.33 6.33 1.24; N 1.39 5.20 1.01; H 0.52 5.18 1.55; N -1.00 7.52 1.23; H -1.64 8.20 1.67; N 6.86 0.40 1.23; H 6.24 1.08 1.68; N 9.54 1.02 1.27; H 8.86 0.84 2.02"}}, {"copies": 21, "per_nm²": 13.8, "mean_of_all_copies_eV": {"rev-vdW-DF2": -0.53, "r²SCAN+rVV10": -0.57, "optB88-vdW": -0.62, "RPBE": 0.0}, "in_rev-vdW-DF2": {"copies_by_their_bonds": {"N to 2 Si and 1 Ta": 7, "N to 1 Si and 2 Ta": 6, "N to 2 Si": 5, "N to 1 Si and 1 Ta": 2, "N to 1 Si": 1}, "bonds_to_the_slab_Å": {"N–Si": "1.67 to 2.29", "N–Ta": "2.07 to 2.67"}, "to_the_nearest_other_copy_Å": "2.42 to 2.97", "mean_bader_charge_e": -1.42, "work_function_eV": 3.51, "largest_move_of_a_slab_atom_Å": 1.33, "the_last_copy_is_bonded": "N to 2 Si and 1 Ta", "the_last_copy's_wavenumbers_cm-1": "338 516 827 864 1069 3335", "structure_Å": "N -0.25 9.98 0.35; H -0.74 9.95 1.25; N 1.61 0.30 -0.01; H 1.67 0.79 0.89; N 6.82 0.50 1.22; H 6.14 1.20 1.56; N 5.10 3.74 -0.07; H 5.14 4.25 0.83; N 0.04 2.89 0.24; H 0.48 2.44 1.06; N 7.79 2.88 0.33; H 7.26 2.83 1.21; N -1.05 7.58 1.21; H -1.68 8.26 1.64; N 1.22 5.49 0.93; H 0.41 5.76 1.47; N 3.72 6.38 0.20; H 3.81 5.81 1.06; N 9.37 9.33 1.55; H 9.46 10.00 2.31; N 1.70 8.23 1.20; H 1.06 8.00 1.97; N 9.47 0.95 1.19; H 8.74 0.78 1.90; N 6.05 6.24 1.35; H 6.52 6.62 2.18; N 12.36 1.67 1.21; H 11.53 1.46 1.76; N -1.47 4.77 1.80; H -0.91 4.84 2.65; N 4.74 8.83 1.37; H 3.88 8.88 1.92; N 8.20 7.34 -0.04; H 8.35 7.88 0.84; N 6.94 9.95 0.13; H 7.46 9.59 0.98; N 10.43 3.77 1.16; H 10.33 4.36 1.99; N 10.83 6.35 0.35; H 10.22 6.30 1.17; N 2.64 3.67 0.18; H 2.78 4.10 1.10"}}, {"copies": 25, "per_nm²": 16.4, "mean_of_all_copies_eV": {"rev-vdW-DF2": -0.47, "r²SCAN+rVV10": -0.49, "optB88-vdW": -0.58, "RPBE": 0.06}, "in_rev-vdW-DF2": {"copies_by_their_bonds": {"N to 2 Si": 10, "N to 2 Si and 1 Ta": 6, "N to 1 Si and 2 Ta": 6, "N to 1 Si": 2, "N to 1 Si and 1 Ta": 1}, "bonds_to_the_slab_Å": {"N–Si": "1.65 to 1.94", "N–Ta": "2.03 to 2.40"}, "to_the_nearest_other_copy_Å": "2.58 to 2.76", "mean_bader_charge_e": -1.43, "work_function_eV": 3.84, "largest_move_of_a_slab_atom_Å": 1.49, "the_last_copy_is_bonded": "N to 1 Si and 2 Ta", "the_last_copy's_wavenumbers_cm-1": "426 514 716 883 1084 2886", "structure_Å": "N 3.84 6.32 0.29; H 4.02 5.69 1.08; N 0.33 2.86 0.29; H 0.49 2.24 1.11; N 6.97 10.00 0.30; H 7.04 9.39 1.13; N 9.67 2.17 2.50; H 9.24 2.11 3.43; N 1.75 9.62 2.64; H 1.40 9.82 3.57; N -2.45 8.02 1.59; H -2.02 8.43 2.43; N 10.27 2.76 0.00; H 10.94 2.17 0.54; N 2.37 10.00 0.02; H 3.01 9.39 0.58; N -0.76 6.22 -0.12; H -0.03 5.73 0.45; N 8.13 7.22 -0.07; H 8.24 7.78 0.79; N 4.87 3.68 -0.08; H 5.03 4.22 0.79; N 1.68 0.01 0.00; H 1.82 0.60 0.84; N 1.62 5.09 1.36; H 1.02 5.20 2.18; N 12.55 1.84 1.45; H 11.75 1.79 2.12; N 4.68 8.91 1.29; H 4.08 9.03 2.11; N 8.60 4.79 1.53; H 8.77 5.15 2.47; N 5.38 1.42 1.52; H 5.51 1.80 2.46; N 1.21 7.70 0.95; H 1.47 8.30 1.84; N 12.74 4.87 1.93; H 12.39 4.62 2.86; N 9.40 9.89 1.51; H 9.01 9.47 2.35; N 6.23 6.42 1.50; H 5.87 5.99 2.35; N 2.79 2.53 1.33; H 2.90 2.75 2.33; N -0.31 9.89 0.44; H -1.06 9.67 1.11; N 10.78 6.05 0.24; H 10.02 5.73 0.90; N 7.60 2.62 0.34; H 6.80 2.30 0.96"}}, {"copies": 27, "per_nm²": 17.7, "mean_of_all_copies_eV": {"rev-vdW-DF2": -0.27, "r²SCAN+rVV10": -0.31, "optB88-vdW": -0.35, "RPBE": 0.3}, "in_rev-vdW-DF2": {"copies_by_their_bonds": {"N to 2 Si and 1 Ta": 9, "N to 1 Si and 2 Ta": 6, "N to 1 Si": 3, "N to 2 Si and 2 Ta": 3, "N to 2 Si": 3, "N to 1 Si and 1 Ta": 3}, "bonds_to_the_slab_Å": {"N–Si": "1.62 to 1.98", "N–Ta": "2.07 to 2.71"}, "to_the_nearest_other_copy_Å": "2.46 to 2.72", "mean_bader_charge_e": -1.41, "work_function_eV": 4.32, "largest_move_of_a_slab_atom_Å": 1.62, "the_last_copy_is_bonded": "N to 1 Si and 2 Ta", "the_last_copy's_wavenumbers_cm-1": "416 555 631 855 1128 3188", "structure_Å": "N 3.14 6.11 0.26; H 3.63 5.78 1.10; N -0.07 2.56 0.23; H 0.41 2.25 1.09; N 6.39 9.67 0.23; H 6.88 9.37 1.08; N 9.21 3.66 2.64; H 9.09 4.12 3.54; N 1.31 10.59 2.57; H 1.11 10.97 3.49; N -2.32 7.42 2.72; H -1.58 7.12 3.35; N 9.62 3.09 0.01; H 9.88 2.42 0.75; N 1.81 10.17 -0.03; H 2.19 9.54 0.69; N -1.50 6.63 0.01; H -1.22 5.96 0.75; N 8.07 7.53 -0.12; H 8.09 7.91 0.83; N 4.86 3.97 -0.12; H 4.87 4.35 0.84; N 1.64 0.44 -0.13; H 1.64 0.81 0.83; N 0.75 4.99 0.98; H -0.14 4.95 1.49; N 11.82 1.45 0.95; H 10.96 1.42 1.49; N 3.98 8.57 0.96; H 3.18 8.56 1.60; N 10.56 8.37 0.70; H 9.96 8.27 1.53; N 7.36 4.79 0.73; H 6.73 4.66 1.53; N 4.16 1.22 0.73; H 3.51 1.08 1.52; N 8.96 0.75 1.23; H 8.41 0.82 2.10; N 0.97 7.85 1.22; H 0.93 8.48 2.03; N 12.16 4.31 1.27; H 11.53 4.31 2.08; N 8.91 10.55 0.17; H 9.01 10.99 1.08; N 5.68 6.96 0.20; H 5.79 7.42 1.11; N 2.47 3.39 0.19; H 2.57 3.85 1.11; N -1.13 9.33 0.61; H -0.60 9.69 1.42; N 9.97 5.78 0.63; H 10.51 6.15 1.44; N 6.74 2.18 0.66; H 7.30 2.53 1.45"}}], "denser_layers": "With 28 copies PET-MAD's relaxations left no such layer: two copies came within bonding distance (29 starts); one of the slab's atoms left its site (3 starts). DFT didn't try that count. So the last row is where the search ended, and a real layer may saturate before or after it.", "unevenness": "In rev-vdW-DF2 these counts lie above patches of a thinner and a denser layer: 12 (0.43 eV a cell). Either the copies gather into islands, or the denser layer rebuilds the face, or the cell or the search missed a lower arrangement.", "lower_structures": ["In rev-vdW-DF2, with 25 in the cell, a start in which two copies came within bonding distance ended 0.88 eV a cell lower, so that layer is at best metastable."], "doubts": ["Some of these results are doubtful; see the notes after them."], "notes_on_the_results": {"doubts": ["With 3, 6, 9, 12, 15, 18, 21, 25, 27 in the cell, atoms of the slab move by up to 1.6 Å, which the listed structures don't show. So those energies include a lifting of atoms or a rebuilding of the face, which wasn't searched for itself. They can lie several eV a cell above the lowest, so no further copy's energy is listed between such a row and the next."]}, "run_times": ["a search for a fragment's layers with the learned potential PET-MAD (147 atoms): 5,937 s on 16 vCPUs (AMD EPYC).", "anneals by molecular dynamics, and relaxations with a learned potential, and not DFT, 10 runs (89 to 141 atoms): 100 to 148 s each on one shared H100.", "relaxations with a learned potential, and not DFT, 10 runs (89 to 141 atoms): 1 to 2 s each on one shared H100.", "rev-vdW-DF2 relaxation of a slab in our DFT code, 38 runs (87 to 141 atoms): 36 to 559 s each on 16 vCPUs (AMD EPYC, Intel Xeon).", "rev-vdW-DF2 single point on a slab in our DFT code, with a search for lower electronic states, 12 runs (87 to 141 atoms): 24 to 635 s each on 16 vCPUs (AMD EPYC).", "r²SCAN+rVV10 single point on a slab in our DFT code, with a search for lower electronic states, 11 runs (87 to 141 atoms): 135 to 468 s each on 16 vCPUs (AMD EPYC).", "optB88-vdW single point on a slab in our DFT code, with a search for lower electronic states, 11 runs (87 to 141 atoms): 43 to 157 s each on 16 vCPUs (AMD EPYC, Intel Xeon).", "RPBE single point on a slab in our DFT code, with a search for lower electronic states, 11 runs (87 to 141 atoms): 48 to 110 s each on 16 vCPUs (AMD EPYC).", "rev-vdW-DF2 force constants of an adsorbate by finite differences in our DFT code, 10 runs (89 to 141 atoms): 318 to 464 s each on 16 vCPUs (AMD EPYC)."]}